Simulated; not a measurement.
{"material": "an amorphous solid of 25.8% H, 43.4% N, 30.8% Si by atoms, at 2.3 g/cm³", "nominal_atomic_percent": {"H": 25.8, "N": 43.4, "Si": 30.8}, "how_its_cells_were_made": "Learned potentials (NEPs) cooled 6 melts of about 123 atoms (starting temperature 4000 K) at 8.8 K/ps, at the stated density. Of several coolings of each, the amorphous one of lowest energy was annealed by the learned potential PET-MAD. The amorphous ones were 3 from NEP89 and 3 from the NEP fitted to PBEsol. VASP, in r²SCAN+rVV10 without spin, then relaxed each glass's atoms at 0 K. Springs hindered gas molecules from forming while it was hot. The density is an input. So fast a quench leaves far more dangling bonds than a real film has, and the composition may really crystallise or unmix.", "remarks": ["The cells together hold free molecules, which a real film might lose: 1 H3N."], "cell": "Number 4 of 5. One cell's values scatter about the glass's.", "atoms_in_the_cell": {"H": 31, "N": 53, "Si": 38}, "structure": {"method": "A learned potential's quench, last relaxed in r²SCAN+rVV10 by our DFT code.", "cubic_cell_side_angstrom": 10.995, "positions_angstrom": {"H": [[4.93, 10.79, 3.97], [3.86, 9.24, 0.43], [5.33, 7.23, 0.75], [5.42, 3.86, 6.46], [5.16, 9.49, 10.42], [1.11, 2.65, 10.37], [1.19, 1.82, 1.29], [5.1, 9.51, 1.99], [3.68, 3.03, 3.33], [6.37, 0.06, 0.59], [3.92, 0.27, 8.34], [6.45, 3.43, 2.91], [7.27, 5.97, 10.6], [4.32, 0.91, 0.88], [1.88, 9.03, 0.39], [2.36, 5.93, 2.76], [2.14, 0.95, 3.38], [3.87, 9.85, 6.34], [3.42, 2.53, 5.32], [9.31, 10.97, 10.99], [10.42, 0.06, 1.62], [6.35, 0.96, 4.8], [6.33, 9.23, 6.65], [2.01, 0.49, 9.59], [6.9, 5.72, 8.37], [7.59, 8.37, 1.13], [9.54, 1.34, 4.17], [1.15, 5.49, 4.73], [5.77, 8.22, 8.55], [2.97, 8.1, 2.93], [8.53, 1.34, 1.56]], "N": [[6.95, 0.86, 8.03], [9.58, 3.71, 1.38], [0.53, 9.5, 4.78], [5.4, 2.93, 6.85], [4.74, 6.37, 5.45], [2.18, 8.6, 8.82], [10.32, 6.38, 0.58], [1.13, 0.12, 9.97], [3.92, 1.84, 0.93], [8.9, 4.13, 4.4], [7.64, 5.43, 0.38], [5.9, 3.76, 2.12], [9.66, 4.52, 9.54], [10.91, 8.76, 7.42], [10.84, 2.9, 6.12], [10.35, 5.71, 3.23], [5.11, 6.26, 0.95], [2.11, 7.53, 6.03], [8.55, 9.77, 8.88], [8.31, 8.67, 0.49], [0.88, 0.42, 6.82], [9.16, 7.04, 8.41], [6.79, 5.98, 7.38], [2.5, 2.21, 5.6], [1.0, 6.04, 8.28], [3.54, 4.16, 0.79], [6.7, 10.95, 10.63], [7.3, 9.42, 6.43], [8.39, 7.11, 5.25], [9.43, 0.13, 6.49], [3.55, 1.06, 7.82], [7.12, 6.05, 3.12], [4.35, 8.9, 10.62], [7.2, 1.24, 5.28], [3.15, 3.6, 9.08], [10.86, 0.06, 2.54], [3.19, 8.83, 3.61], [5.23, 2.34, 9.62], [9.64, 5.29, 6.81], [3.03, 10.2, 5.9], [6.11, 8.44, 4.17], [8.06, 2.39, 10.17], [0.47, 2.95, 3.5], [8.33, 3.02, 7.19], [3.59, 5.62, 7.44], [2.02, 6.29, 1.86], [3.12, 6.34, 10.08], [4.9, 7.79, 8.23], [10.64, 8.75, 10.21], [10.28, 1.88, 8.68], [8.8, 9.8, 4.11], [1.89, 4.89, 5.12], [10.67, 8.29, 2.2]], "Si": [[4.86, 9.39, 3.45], [3.03, 6.02, 5.85], [3.43, 5.86, 0.71], [8.4, 6.49, 6.9], [2.22, 8.97, 5.01], [9.78, 8.57, 8.73], [5.13, 6.45, 7.15], [5.44, 6.75, 3.84], [9.92, 8.06, 0.62], [9.0, 3.04, 8.86], [9.3, 5.04, 0.23], [8.21, 10.1, 10.54], [9.19, 2.19, 0.55], [10.62, 1.51, 7.08], [1.24, 9.4, 10.1], [3.65, 7.9, 9.44], [9.38, 3.83, 6.02], [10.96, 10.06, 6.33], [10.49, 9.58, 3.37], [7.98, 10.56, 7.51], [6.45, 5.37, 1.66], [4.29, 3.17, 1.99], [8.67, 0.4, 4.85], [6.92, 2.08, 6.78], [0.94, 1.43, 2.68], [3.9, 2.98, 10.59], [10.29, 5.66, 8.37], [7.65, 8.66, 4.88], [4.3, 2.57, 8.17], [2.53, 0.72, 6.5], [2.62, 5.28, 8.8], [1.23, 3.25, 5.09], [1.32, 7.69, 7.59], [10.13, 3.98, 3.06], [0.26, 6.6, 2.04], [0.14, 1.55, 10.18], [6.68, 1.43, 9.69], [8.62, 5.87, 3.97]]}}, "density": {"method": "It's an input.", "g_per_cm3": 2.3}, "pressure": {"method": "The static pressure at that density, in r²SCAN+rVV10 by our DFT code.", "known_error": "It was within 1.5 GPa of VASP's in 19 films. It depends on the quench, and isn't a prediction of a deposited film's stress.", "gpa": -4.0}, "thermal_conductivity": {"method": "Calculated by the harmonic theory of Allen and Feldman, in r²SCAN+rVV10 without spin, by our plane-wave PAW DFT code. That relaxed the cell's atoms again at its volume, to 0.003 eV/Å, and found its force constants by perturbation theory, at 500 eV and the k-point (¼, ¼, ¼). They were interpolated to 4×4×4 wavevectors, with the long-ranged forces of the Born charges. A mode's diffusivity sums its couplings to the others by the heat flux, and we gave that sum's delta function a Gaussian's standard deviation of 1.7 meV, which is four spacings of the lower half of the modes. The modes have Bose–Einstein statistics, and the structure is frozen at every temperature. Anharmonicity, the long free paths of sound waves, any electrons' heat and a film's interfaces are left out.", "known_error": "It failed its check, and can read far too low. For 17 films of silicon nitride, silicon and carbon at room temperature, it gave a median 0.7 of the measured value, and 0.4 to 1.0 for eight in ten. It told them apart no better than one constant does. Hydrogenated silicon came out at a third of the measured value, and a bulk diamond-like carbon at under a tenth. Three carbon films read 0.8 to 1.5 at room temperature, and 0.4 to 0.9 at 100 K.", "at_300_k_w_per_m_k": 0.894, "along_x_y_and_z_at_300_k_w_per_m_k": [0.86, 1.01, 0.817], "by_temperature_w_per_m_k": {"100 K": 0.349, "150 K": 0.543, "200 K": 0.693, "250 K": 0.808, "300 K": 0.894, "400 K": 1.01, "500 K": 1.08, "600 K": 1.13}}, "dielectric_response": {"method": "Perturbation theory in r²SCAN+rVV10 by our DFT code, on a shifted 2×2×2 mesh, with the ions' part from the harmonic modes at Γ. One soft mode can dominate that part in a cell.", "known_error": "These weren't checked against measurements, and defect levels in a quenched cell's gap can inflate them. In 16 cells the electronic constant was a median 7% above that of a method in VASP, and the static one 11%.", "electronic_dielectric_constant": 3.6, "static_dielectric_constant": 6.42, "mean_born_charges_e": {"H": 0.06, "N": -2.17, "Si": 2.98}}, "notes_on_the_results": {"remarks": ["One melt gave no relaxation. The relaxation stalled."]}, "run_times": ["r²SCAN+rVV10 relaxation, perturbation theory with a field and Allen–Feldman sums in our DFT code (122 atoms): 857 s on 16 vCPUs (AMD EPYC)."]}